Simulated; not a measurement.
{"formula": "Ca3Mg2Ga4", "space_group": "C2/m", "property": "electric field gradients and quadrupole couplings", "method": {"name": "r²SCAN", "program": "dft", "known_error": "In our tests on 74 crystals, 83 quadrupole couplings of various elements lay typically 10% from the measured ones, and within 25% four times in five, though small ones can be far off."}, "notes": ["The gradients are for atoms at rest. Vzz is the tensor's principal value of largest size. A coupling is the size of eQVzz/h, for the isotope's tabulated quadrupole moment Q (Stone, IAEA, INDC(NDS)-0833, 2021). A site's number counts its element's sites in the structure's order."], "caution": "Some of these results are doubtful; see the notes after them.", "values": {"sites": {"Ca1": {"Vzz_1e21_V_per_m2": -1.21, "asymmetry": 0.01, "isotope": "43Ca", "quadrupole_coupling_size_MHz": 1.19, "highest_NQR_line_MHz": 0.256}, "Ca2": {"Vzz_1e21_V_per_m2": 2.17, "asymmetry": 0.04, "isotope": "43Ca", "quadrupole_coupling_size_MHz": 2.14, "highest_NQR_line_MHz": 0.458}, "Mg": {"Vzz_1e21_V_per_m2": -1.02, "asymmetry": 0.38, "isotope": "25Mg", "quadrupole_coupling_size_MHz": 4.9, "highest_NQR_line_MHz": 1.43}, "Ga1": {"Vzz_1e21_V_per_m2": 5.71, "asymmetry": 0.88, "Vzz_axis": "at 77° to its shortest bond (to Ga)", "isotope": "69Ga", "quadrupole_coupling_size_MHz": 23.6, "highest_NQR_line_MHz": 13.3}, "Ga2": {"Vzz_1e21_V_per_m2": 4.44, "asymmetry": 0.03, "Vzz_axis": "at 84° to its shortest bond (to Ga)", "isotope": "69Ga", "quadrupole_coupling_size_MHz": 18.4, "highest_NQR_line_MHz": 9.19}}}, "structure": {"cell": {"a": 11.595, "b": 4.465, "c": 8.865, "beta": 109.56}, "sites": [["Ca", "2a", 0, 0, 0], ["Ca", "4i", 0.3758, 0, 0.3057], ["Mg", "4i", 0.3236, 0, 0.6557], ["Ga", "4i", 0.075, 0, 0.4196], ["Ga", "4i", 0.2684, 0, 0.9366]], "relaxed_in": "r²SCAN", "starting_structure": "a calculated one from the Alexandria database"}, "ground_state": {"method": "r²SCAN", "program": "dft", "energy_above_hull_meV_per_atom": 40, "magnetic_order": "none"}, "notes_on_the_results": {"notes": ["By Löwdin's projections, Ga1's p orbital along the axis of Vzz holds 0.94 electrons, and the two across it 1.02 each on average; Ga2's p orbital along the axis of Vzz holds 0.89 electrons, and the two across it 0.89 each on average. These counts move charge from anions to cations, so they compare only between sites with like neighbours, and to about 0.03 electron. In our tests an imbalance of under 0.2 electron followed the gradient poorly.", "At Ca1, Ca2 and Mg, a coarser mesh of k-points may change the gradient by up to a quarter, or by 0.04 × 10²¹ V/m² where it is small.", "Where the asymmetry is near 1, Vzz's sign and axis say little."]}, "run_times": {"this_property": ["r²SCAN single point with electric field gradients, 2 runs (9 atoms): 19 s (972 k-points) and 28 s (1,728 k-points) on 16 vCPUs (AMD EPYC).", "r²SCAN single point (9 atoms, 480 k-points): 10 s on 16 vCPUs (AMD EPYC).", "Together these used 15 vCPU-minutes."]}}